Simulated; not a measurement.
{"formula": "Tl3HCl4", "space_group": "Pmn2_1", "property": "electric field gradients and quadrupole couplings", "method": {"name": "r²SCAN+rVV10", "program": "dft", "known_error": "In our tests on 74 crystals, 83 quadrupole couplings of various elements lay typically 10% from the measured ones, and within 25% four times in five, though small ones can be far off."}, "notes": ["The gradients are for atoms at rest. Vzz is the tensor's principal value of largest size. A coupling is the size of eQVzz/h, for the isotope's tabulated quadrupole moment Q (Stone, IAEA, INDC(NDS)-0833, 2021). A site's number counts its element's sites in the structure's order.", "Spin–orbit coupling is left out, which can move the gradients at and beside Tl. In our tests it moved some heavy elements' by next to nothing, and Bi's in Bi₂Se₃ by over half.", "We haven't compared a gradient at Tl1 and Tl2 with measurement, so the known error doesn't cover it.", "Our tests had no ²H.", "The remaining notes are on the crystal's structure and ground state.", "Without spin–orbit coupling, the gap in r²SCAN+rVV10 of a halide of Tl or Pb is typically about 10% too narrow.", "With spin–orbit coupling a gap in r²SCAN+rVV10 is usually too narrow, so it needn't be nearer the real one than the gap without."], "caution": "The crystal's structure or ground state is in some doubt; see the notes after the results.", "values": {"sites": {"Tl1": {"Vzz_1e21_V_per_m2": -19.3, "asymmetry": 0.62}, "Tl2": {"Vzz_1e21_V_per_m2": -9.9, "asymmetry": 0.19}, "H": {"Vzz_1e21_V_per_m2": 0.61, "asymmetry": 0.0, "isotope": "2H", "quadrupole_coupling_size_MHz": 0.042, "highest_NQR_line_MHz": 0.032}, "Cl1": {"Vzz_1e21_V_per_m2": -3.2, "asymmetry": 0.18, "Vzz_axis": "at 87° to its shortest bond (to Tl)", "isotope": "35Cl", "quadrupole_coupling_size_MHz": 6.33, "highest_NQR_line_MHz": 3.18}, "Cl2": {"Vzz_1e21_V_per_m2": -2.72, "asymmetry": 0.45, "Vzz_axis": "at 86° to its shortest bond (to Tl)", "isotope": "35Cl", "quadrupole_coupling_size_MHz": 5.37, "highest_NQR_line_MHz": 2.77}, "Cl3": {"Vzz_1e21_V_per_m2": 13.6, "asymmetry": 0.15, "Vzz_axis": "along a (towards a neighbouring H)", "isotope": "35Cl", "quadrupole_coupling_size_MHz": 26.9, "highest_NQR_line_MHz": 13.5}}}, "structure": {"cell": {"a": 9.414, "b": 6.37, "c": 7.21}, "sites": [["Tl", "2a", 0, 0.048, 0], ["Tl", "4b", 0.2489, 0.3647, 0.4889], ["H", "2a", 0, 0.8513, 0.5128], ["Cl", "2a", 0, 0.3918, 0.7501], ["Cl", "2a", 0, 0.4108, 0.2355], ["Cl", "4b", 0.1652, 0.8547, 0.5139]], "relaxed_in": "r²SCAN+rVV10", "starting_structure": "a calculated one from the Alexandria database"}, "ground_state": {"method": "r²SCAN+rVV10", "program": "dft", "energy_above_hull_meV_per_atom": 44, "magnetic_order": "none"}, "notes_on_the_results": {"notes": ["By Löwdin's projections, Cl1's p orbital along the axis of Vzz holds 1.85 electrons, and the two across it 1.79 each on average; Cl2's p orbital along the axis of Vzz holds 1.84 electrons, and the two across it 1.79 each on average; Cl3's p orbital along the axis of Vzz holds 1.60 electrons, and the two across it 1.89 each on average. These counts move charge from anions to cations, so they compare only between sites with like neighbours, and to about 0.03 electron. In our tests such counts followed large changes of a gradient, but not always those of about 10%.", "The remaining notes are on the crystal's structure and ground state.", "The crystal's relaxation moved far from the starting structure."]}, "run_times": {"this_property": ["r²SCAN+rVV10 single point with electric field gradients (16 atoms, 96 k-points): 7 s on 16 vCPUs (AMD EPYC).", "r²SCAN+rVV10 single point (16 atoms, 96 k-points): 20 s on 16 vCPUs (Intel Xeon).", "Together these used 7.2 vCPU-minutes."]}}